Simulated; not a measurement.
{"formula": "Li2S", "space_group": "Fm-3m", "property": "elastic stiffness", "method": {"name": "r²SCAN, from the stresses under strains of about 1% with the atoms relaxed, at 0 K", "program": "dft", "known_error": "In our tests of r²SCAN on semiconductors and insulators without moments, the bulk modulus was typically 6% from the measured one (167 crystals), and the shear modulus 4%, mostly too high (57)."}, "notes": ["The constants are the independent ones, in Voigt's notation.", "The first three moduli are a polycrystal's, as Hill's means of Reuss's and Voigt's bounds, and they give the sound speeds and the Debye temperature. The hydrostatic bulk modulus is a single crystal's, in the limit of zero pressure. The minimum conductivity is Cahill's estimate of what vibrations alone would carry in the same solid fully disordered, at high temperature, and isn't the crystal's.", "An elastically stable crystal can still have unstable vibrations.", "The remaining notes are on the crystal's structure and ground state.", "The gap in r²SCAN is typically 20 to 30% too narrow, by our tests."], "structure": {"cell": {"a": 5.69}, "sites": [["Li", "8c", 0.25, 0.25, 0.25], ["S", "4a", 0, 0, 0]], "relaxed_in": "r²SCAN", "starting_structure": "a measured one from the Crystallography Open Database"}, "values": {"bulk_modulus_GPa": 42.4, "shear_modulus_GPa": 35.3, "young_modulus_GPa": 82.8, "poisson_ratio": 0.17, "elastically_stable": true, "elastic_constants_GPa": {"C11": 88.2, "C12": 19.5, "C44": 35.9}, "density_g_per_cm3": 1.66, "hydrostatic_bulk_modulus_GPa": 42.4, "bulk_modulus_bounds_GPa": [42.4, 42.4], "shear_modulus_bounds_GPa": [35.3, 35.3], "universal_anisotropy_index": 0.0, "bulk_over_shear_modulus": 1.2, "young_moduli_along_x_y_z_GPa": [81.1, 81.1, 81.1], "linear_compressibilities_along_x_y_z_per_TPa": [7.86, 7.86, 7.86], "longitudinal_sound_speed_km_per_s": 7.35, "transverse_sound_speed_km_per_s": 4.61, "mean_sound_speed_km_per_s": 5.08, "debye_temperature_K": 609, "minimum_lattice_thermal_conductivity_W_per_m_K": 1.5}, "measured": ["Measured: bulk modulus 41 GPa.", "Measured: bulk modulus 52 GPa.", "Measured: density 1.63 g/cm³ (fluorite, X-ray).", "Measured: density 1.66 g/cm³ (given as specific gravity).", "Measured: density 1.66 g/cm³."], "ground_state": {"method": "r²SCAN", "program": "dft", "energy_above_hull_meV_per_atom": 0, "magnetic_order": "none"}, "run_times": {"this_property": ["r²SCAN relaxation in a fixed cell for the elastic constants, 2 runs (3 atoms, 7×7×7 k-mesh, 3 steps): 6 to 8 s each on 4 vCPUs (AMD EPYC)."]}}